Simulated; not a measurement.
{"subject": "Segregation of B in place of Si to the (114)[1-10] symmetric tilt boundary of MoSi2 (C11b)", "series": ["Guests in place of Si at the (114)[1-10] symmetric tilt boundary of MoSi2 (C11b), in which the guest changes", "B in place of Si at the grain boundaries of MoSi2 (C11b), in which the boundary changes"], "method": "Plane-wave PAW r²SCAN, at a cutoff of 450 eV, with no spin–orbit coupling, zero-point energy or entropy. The periodic cell has 144 sites and one guest for every 0.81 nm² of the boundary, 9.1 Å from its images. Its size is fixed, and its second boundary, whose atoms are held, is 12.0 Å away. The learned potential PET-MAD proposed forms at the boundary from 63 starts. r²SCAN relaxed 9 of those forms, mostly the likeliest to be lowest. The perfect crystal, in a cell of 81 sites, was searched likewise. Throughout, the perfect crystal included, the guest replaces one Si atom. It may prefer another sort of site, which isn't compared here. A guest beside a vacancy wasn't tried, and a large one may lie lower there. Relaxations ran to 0.015 eV/Å, looser than the program's default, on 4 k-points with a Gaussian smearing of 0.25 eV. Each energy is a single point on 29 k-points, at a smearing of 0.15 eV, with a search for lower electronic states, extrapolated to no smearing. In those the program solves a few k-points and interpolates to the rest, which isn't its default, and the search's trials take a coarser mesh. The other cells' meshes are about as dense. The other methods are such single points on r²SCAN's lowest structures, scaled to their own volume of MoSi2: PBEsol (300 eV, lengths × 0.9978) and RPBE (300 eV, lengths × 1.0101). Neighbours are an element's atoms up to 1.25 times as far as its nearest. A segregation energy is a form's energy less that of the guest's lowest form in the perfect crystal, so a negative one means that the boundary binds it. The perfect crystal's lowest form was also relaxed in r²SCAN in a cell of 432 sites. That changes its lowest energy by -0.05 eV in r²SCAN, -0.03 eV in PBEsol and -0.04 eV in RPBE, and the segregation energies count from there. Whether the guest would dissolve or precipitate isn't tested.", "known_errors": "In our tests on 6 cases in conducting compounds, twice the area moved the lowest segregation energy by 0.03 eV on average (3% of the mean size, and at most 0.05 eV), and the change in the work of separation by 0.02 eV on average (2% of the mean size, and at most 0.03 eV). Harder searches on other potentials found a form over 0.05 eV lower, in the bulk or at the boundary, in 1 of 20 random cases, and on the faces in 1 of 20. The wider cells were of NiAl, RuAl and TiN, the searches were in those, ZrN and TaN, and neither had a silicide or an antisite. In MoSi2 and WSi2 a defect's energy can converge slowly with the cell's size. So a weak binding's sign may differ at a lower coverage. ", "lab_check": "Too few measurements could be compared to pass or fail our segregation energies in conducting compounds. Against the only one, a loosely measured free energy in NiAl, r²SCAN bound the guest too strongly, by 438% of the measured size.", "clean_boundary": {"method": "r²SCAN", "crystal": "C11b", "disorientation_deg": 81.73, "energy_J_m2": 1.927, "excess_volume_A": 0.18, "work_of_separation_J_m2": 3.55, "roomiest_hole_radius_A": 2.0, "roomiest_hole_radius_in_the_bulk_A": 1.73, "repeat_in_coincidence_cells": 1, "found_by": "A search of 1,201 trials on interatomic potentials, ranked by the learned PET-MAD, varied the grains' slide, the boundary's number of atoms and its repeat, at the crystal's composition. r²SCAN relaxed the lowest candidates, and this is the lowest of those that ended soundly, or the simplest that ties with it."}, "in_the_perfect_crystal": [{"form": "in place of Si", "r²SCAN": {"site_without_the_guest": {"neighbours": "9 Si at a mean 2.88 Å and 5 Mo at a mean 2.60 Å", "Voronoi_volume_A3": 13.4}, "guest_to_neighbours_A": {"Si": [2.38, 2.61, 2.61, 2.61, 2.62], "Mo": [2.51, 2.51, 2.51, 2.51, 2.77]}, "guest_Voronoi_volume_A3": 12.7, "largest_move_of_the_host_A": 0.09, "guest_Bader_charge_e": -0.56}}], "at_the_boundary": [{"form": "in place of Si, 0.3 Å from the plane", "such_places_per_nm2": 3.69, "r²SCAN": {"site_without_the_guest": {"neighbours": "5 Si at a mean 2.47 Å and 3 Mo at a mean 2.55 Å", "Voronoi_volume_A3": 13.2}, "guest_off_that_site_A": 0.69, "guest_to_neighbours_A": {"Si": [2.02, 2.04, 2.06], "Mo": [2.39, 2.46, 2.58]}, "guest_Voronoi_volume_A3": 11.5, "largest_move_of_the_host_A": 0.35, "guest_Bader_charge_e": -1.6, "segregation_energy_eV": -1.49}}, {"form": "in place of Si, 0.7 Å from the plane", "such_places_per_nm2": 3.69, "r²SCAN": {"site_without_the_guest": {"neighbours": "6 Si at a mean 2.61 Å and 4 Mo at a mean 2.59 Å", "Voronoi_volume_A3": 13.4}, "guest_to_neighbours_A": {"Si": [2.19, 2.25, 2.27, 2.39], "Mo": [2.3, 2.5, 2.63, 2.66]}, "guest_Voronoi_volume_A3": 11.5, "largest_move_of_the_host_A": 0.47, "guest_Bader_charge_e": -0.78, "segregation_energy_eV": -0.91}}, {"form": "in place of Si, 1.7 Å from the plane (the tightest site)", "such_places_per_nm2": 3.69, "r²SCAN": {"site_without_the_guest": {"neighbours": "5 Si at a mean 2.57 Å and 5 Mo at a mean 2.61 Å", "Voronoi_volume_A3": 13.1}, "guest_off_that_site_A": 0.39, "guest_to_neighbours_A": {"Si": [2.16, 2.17, 2.31], "Mo": [2.3, 2.4, 2.41, 2.49]}, "guest_Voronoi_volume_A3": 11.6, "largest_move_of_the_host_A": 0.34, "guest_Bader_charge_e": -0.83, "segregation_energy_eV": -0.81}}, {"form": "in place of Si, 0.5 Å from the plane (the roomiest site)", "such_places_per_nm2": 3.69, "r²SCAN": {"site_without_the_guest": {"neighbours": "3 Si at a mean 2.56 Å and 5 Mo at a mean 2.65 Å", "Voronoi_volume_A3": 14.9}, "guest_off_that_site_A": 1.49, "guest_to_neighbours_A": {"Si": [1.99, 2.11], "Mo": [2.22, 2.4, 2.48, 2.48]}, "guest_Voronoi_volume_A3": 13.0, "largest_move_of_the_host_A": 0.38, "guest_Bader_charge_e": -1.14, "segregation_energy_eV": -0.64}}, {"form": "in place of Si, 1.6 Å from the plane", "such_places_per_nm2": 3.69, "r²SCAN": {"site_without_the_guest": {"neighbours": "6 Si at a mean 2.61 Å and 4 Mo at a mean 2.60 Å", "Voronoi_volume_A3": 13.4}, "guest_off_that_site_A": 0.48, "guest_to_neighbours_A": {"Si": [2.18, 2.26, 2.31], "Mo": [2.29, 2.4, 2.44]}, "guest_Voronoi_volume_A3": 12.1, "largest_move_of_the_host_A": 0.37, "guest_Bader_charge_e": -0.75, "segregation_energy_eV": -0.62}}, {"form": "in place of Si, 2.6 Å from the plane", "such_places_per_nm2": 3.69, "r²SCAN": {"site_without_the_guest": {"neighbours": "5 Si at a mean 2.58 Å and 5 Mo at a mean 2.61 Å", "Voronoi_volume_A3": 13.2}, "guest_off_that_site_A": 0.44, "guest_to_neighbours_A": {"Si": [2.16, 2.23], "Mo": [2.37, 2.38, 2.4, 2.4]}, "guest_Voronoi_volume_A3": 11.8, "largest_move_of_the_host_A": 0.53, "guest_Bader_charge_e": -0.74, "segregation_energy_eV": -0.41}}], "lowest_form": {"segregation_energy_eV": {"r²SCAN": -1.49, "PBEsol": -1.35, "RPBE": -1.35}, "agreement": "The methods agree on the sign. In r²SCAN, PBEsol and RPBE the boundary binds the guest. They span 0.14 eV, or 9% of the largest."}, "cohesion": {"method": "The cell is parted at the weakest cut that was found for the clean boundary (others may be as weak) by 13 Å of vacuum, with a dipole correction, and relaxed. The change in the work of separation is the guest's energy on the faces less that in its lowest form at the boundary (Rice and Wang's measure), so a positive one strengthens it and a negative one embrittles it. This is ideal brittle parting, with no plasticity, and it matters only as far as the guest gathers there. r²SCAN relaxed 4 of the potential's forms on the faces.", "lab_check": "Too few measurements could be compared to pass or fail our changes to cohesion in conducting compounds. r²SCAN had the right sign for 0 of 2 guests that mechanical tests find to strengthen NiAl's boundaries, or for 2 of 2 with the guest left where the cut finds it. No other compound was checked.", "doubts": ["Some of these results are doubtful; see the notes after them."], "with_the_guest_in_its_lowest_form_on_or_just_under_either_face": {"form": "in place of Si, 1.0 Å beneath the outermost plane of a face that ends in Mo and Si, though open to the vacuum", "r²SCAN": {"site_without_the_guest": {"neighbours": "4 Si at a mean 2.62 Å and 2 Mo at a mean 2.50 Å"}, "guest_off_that_site_A": 1.27, "guest_to_neighbours_A": {"Si": [1.94, 1.96, 1.99], "Mo": [2.41, 2.46, 2.52]}, "largest_move_of_the_host_A": 0.2, "guest_Bader_charge_e": -2.01, "change_in_work_function_eV": 0.03, "segregation_energy_eV": -1.23}, "change_in_work_of_separation_eV_per_guest": {"r²SCAN": 0.26, "PBEsol": 0.4, "RPBE": 0.33}, "at_this_coverage": {"r²SCAN": {"J_m2": 0.05, "percent_of_the_clean_work": 1.4}}, "agreement": "The methods agree on the sign. In r²SCAN, PBEsol and RPBE it raises the work of separation of the boundary. They span 0.14 eV, or 35% of the largest."}, "with_the_guest_left_where_that_cut_finds_it": "the same form", "notes_on_the_results": {"doubts": ["In r²SCAN, on the faces, the cell without the guest is magnetic, which may be an artefact.", "So its faces are metastable, and the value of a guest that disturbs them is unsure by up to about 0.4 eV."]}}, "structure": {"about": "The lowest form at the boundary, relaxed in r²SCAN, in Å, from the guest outwards. The boundary is normal to z.", "cell": [[6.792, -5.982, 0.0], [6.792, 5.982, 0.0], [0.0, 0.0, 24.034]], "atoms": "B 0.00 0.00 0.00; Si 1.41 -0.62 -1.31; Si -1.16 -1.63 -0.41; Si -1.15 1.25 1.18; Mo 1.27 1.89 -0.74; Mo -0.95 0.18 -2.27; Mo 1.10 -2.20 0.79; Si -1.19 -1.42 1.94; Si 1.03 -0.49 2.79; Si -0.95 2.71 -1.68; Mo 1.01 2.10 2.40; Si 3.03 1.28 1.27; Si -3.19 -0.64 -1.37; Si 1.35 1.05 -3.21; Si -0.92 -2.39 -2.78; Mo -3.16 1.95 -0.79; Si 3.44 -1.60 -0.40; Si 1.35 -3.28 -1.68; Mo -1.23 0.32 3.78; Mo -1.12 3.76 0.80; Si 3.26 -1.45 1.96; Mo -3.40 -2.23 0.79; Si -4.12 0.17 0.63; Mo -0.89 -4.03 -0.80; Mo 1.35 -1.52 -3.72; Mo 3.60 0.18 -2.29; Si -3.46 -0.53 2.87; Si 1.16 4.36 -0.41; Si -1.26 2.87 3.31; Si 1.04 -3.11 3.28; Si -3.18 1.06 -3.22; Mo -3.49 2.02 2.34; Si 1.34 3.58 -2.77; Si -0.92 1.91 -4.23; Si 3.56 2.67 -1.66; Mo -1.28 -3.94 2.36; Si -0.91 -0.66 -4.69; Si 0.81 -4.63 1.21; Si 4.92 0.18 0.61; Si 1.02 1.18 4.78; Si -1.24 -2.25 4.34; Mo 3.28 0.32 3.82; Si 1.02 4.56 1.97; Mo -3.18 -1.53 -3.74; Si 3.61 -2.39 -2.79; Si 3.28 2.87 3.32; Mo 1.01 -1.39 5.28; Si 1.02 3.73 4.36; Si 3.62 1.91 -4.22; Mo -0.92 4.45 -3.73; Si 1.36 0.19 -5.72; Si 3.28 -2.26 4.34; Mo -5.46 0.17 -2.31; Si -0.92 -4.92 -3.23; Si 3.62 -0.65 -4.69; Si 1.35 -4.07 -4.23; Si -3.51 1.18 4.78; Mo 1.35 2.75 -5.22; Si 5.92 -0.63 -1.35; Mo -0.90 -3.23 -5.23; Si -1.25 2.04 5.80; Si 5.57 -0.52 2.88; Si -1.25 -0.53 6.27; Mo -3.52 -1.38 5.30; Si -3.17 0.19 -5.72; Mo -3.17 2.76 -5.23; Si 1.36 -2.38 -6.19; Mo -0.89 1.04 -6.71; Si -1.25 -4.81 4.79; Mo -5.77 0.32 3.82; Si 3.27 2.04 5.81; Si 1.01 -3.94 5.80; Si 3.26 -0.53 6.27; Mo -1.26 4.60 5.30; Si -5.44 -0.66 -4.70; Si -0.90 3.60 -6.19; Si -3.17 -2.39 -6.19; Si 1.00 0.31 7.30; Si -0.90 -1.52 -7.21; Mo 1.00 2.88 6.78; Mo -1.27 -3.10 6.77; Mo 3.63 1.04 -6.71; Si 1.37 1.91 -7.65; Si -3.53 0.31 7.31; Mo 3.26 -3.10 6.77; Si 0.99 -2.26 7.77; Si 3.63 -1.52 -7.21; Si 5.89 0.19 -5.73; Mo 1.37 -0.66 -8.19; Mo -1.27 1.18 8.27; Si -3.16 1.91 -7.65; Si -5.79 -0.53 6.27; Si 1.36 4.46 -7.21; Mo -5.42 1.04 -6.71; Si -0.90 -4.07 -7.65; Si -1.27 3.72 7.78; Mo -3.16 -0.66 -8.19; Si -3.53 -2.26 7.78; Mo 3.26 1.18 8.27; Si -1.27 -1.41 8.77; Si 5.52 0.31 7.31; Si -0.88 2.77 -8.69; Si -0.92 0.18 -9.15; Si 1.38 -3.21 -8.69; Si 3.25 -1.41 8.78; Si 0.98 2.04 9.22; Mo 0.99 -4.80 8.27; Mo 0.99 -0.53 9.71; Si 3.65 2.77 -8.69; Si 3.61 0.18 -9.14; Si 0.99 4.57 8.78; Mo -0.85 -2.39 -9.64; Si -3.55 2.04 9.21; Si -1.28 -3.94 9.21; Mo 5.90 -0.66 -8.19; Si 1.37 1.09 -10.06; Mo -3.53 -0.53 9.72; Mo 1.41 3.60 -9.64; Mo 3.68 -2.39 -9.64; Si -3.16 1.09 -10.06; Si -5.45 0.18 -9.15; Si -1.32 0.28 10.64; Si 0.97 -3.04 10.33; Si -1.29 2.94 10.33; Si 1.57 -1.64 -10.73; Si 3.21 0.28 10.64; Mo 5.52 -0.53 9.72; Si -0.89 -4.89 -10.06; Si 3.24 2.94 10.33; Si -2.96 -1.64 -10.73; Mo -1.03 1.87 -11.22; Si -0.28 -0.53 -11.47; Mo -1.32 -2.30 11.22; Si -0.69 4.34 -10.73; Si 1.18 1.26 11.60; Mo 0.95 3.68 11.22; Mo 3.21 -2.30 11.22; Mo 3.50 1.87 -11.22; Mo 1.24 -4.11 -11.22; Si -3.34 1.26 11.60; Si -5.85 0.28 10.64; Si 4.25 -0.53 -11.47; Si -4.81 -0.53 -11.47; Si -1.08 -4.72 11.60"}, "run_times": ["relaxations with the learned potential PET-MAD, which propose the guest's sites, 3 runs (81 to 144 atoms): 61 to 356 s each on 16 vCPUs (AMD EPYC).", "r²SCAN relaxation, 21 runs (81 to 144 atoms): 65 to 4,514 s each on 8 vCPUs (AMD EPYC, Intel Xeon).", "r²SCAN single point, with a search for lower electronic states, in the DFT code, 4 runs (81 atoms): 231 to 309 s each on 8 vCPUs (AMD EPYC).", "PBEsol stresses of the perfect crystal, for its lattice, in the DFT code (3 atoms): 20 s on 16 vCPUs (AMD EPYC).", "PBEsol single point, with a search for lower electronic states, in the DFT code, 4 runs (81 atoms): 78 to 132 s each on 8 vCPUs (AMD EPYC).", "RPBE stresses of the perfect crystal, for its lattice, in the DFT code (3 atoms): 19 s on 16 vCPUs (AMD EPYC).", "RPBE single point, with a search for lower electronic states, in the DFT code, 4 runs (81 atoms): 85 to 111 s each on 8 vCPUs (AMD EPYC).", "r²SCAN single point, with a search for lower electronic states, in the DFT code, 5 runs (144 to 432 atoms): 26 to 69 s each on one H100.", "r²SCAN single point, with a search for lower electronic states, in the DFT code, 6 runs (144 atoms): 22 to 26 s each on one H200.", "PBEsol single point, with a search for lower electronic states, in the DFT code, 3 runs (144 atoms): 15 to 22 s each on one H200.", "RPBE single point, with a search for lower electronic states, in the DFT code, 2 runs (144 atoms): 15 to 39 s each on one H200.", "RPBE single point, with a search for lower electronic states, in the DFT code, 4 runs (144 to 432 atoms): 19 to 35 s each on one H100.", "r²SCAN relaxation, in which at least one calculation stopped for want of memory, 4 runs: 983 to 1,733 s each on 8 vCPUs (AMD EPYC, Intel Xeon).", "r²SCAN relaxation, 3 runs (144 atoms): 23 to 37 s each on one H200.", "r²SCAN relaxation (144 atoms): 2,553 s on 16 vCPUs (Intel Xeon).", "r²SCAN single point, with a search for lower electronic states, in the DFT code, in which at least one calculation stopped for want of memory, 2 runs (144 atoms): 1,149 to 1,774 s each on 16 vCPUs (AMD EPYC, Intel Xeon).", "r²SCAN single point, with a search for lower electronic states, in the DFT code (144 atoms): 886 s on 32 vCPUs (AMD EPYC).", "PBEsol single point, with a search for lower electronic states, in the DFT code, 3 runs (144 to 432 atoms): 21 to 35 s each on one H100.", "rev-vdW-DF2 stresses of the perfect crystal, for its lattice, in the DFT code (3 atoms): 36 s on 16 vCPUs (Intel Xeon).", "rev-vdW-DF2 single point, with a search for lower electronic states, in the DFT code, 2 runs (81 atoms): 101 to 112 s each on 8 vCPUs (AMD EPYC).", "r²SCAN relaxation (432 atoms): 19 s on one H100.", "rev-vdW-DF2 single point, with a search for lower electronic states, in the DFT code, 2 runs (432 atoms): 21 to 34 s each on one H100."]}